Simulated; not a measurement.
{"formula": "LaScTeO6", "space_group": "P-31c", "property": "Seebeck coefficient against doping and temperature", "of": {"carriers": "holes"}, "method": {"name": "Boltzmann equation at a constant relaxation time, on r²SCAN's bands with spin–orbit coupling", "program": "The DFT code and BoltzTraP2 26.3.1", "known_error": "In our only tests with gaps over 1 eV in r²SCAN, on three oxides and TiCoSb, whose gaps reach 2.2 eV, it fell short of all 14 measured coefficients, typically by a third. Our checks add no k-points between the lines that a note describes, so a value can occasionally be off by several times what they show, above all where many bands cross near an edge, as in a supercell."}, "notes": ["Each mass is that of one parabolic band with as many holes and the same conductivity or Seebeck coefficient.", "The values without an axis are for grains of all orientations side by side.", "While one sign of carrier conducts, the coefficient depends on how the relaxation time changes with energy, and not on its length. The second set of values has scattering in proportion to the density of states, which in doped crystals missed measurements by more, nearly always falling short, and sometimes had the wrong sign.", "Doping only moves the Fermi level in the static crystal's bands, which is crude at 10²¹ per cm³. Phonon drag and polarons are left out, and whether the crystal can be so doped or so heated isn't calculated.", "The remaining notes are on the crystal's structure and ground state.", "The gap in r²SCAN is typically 20 to 30% too narrow, by our tests."], "caution": "Some of these results are doubtful; see the notes after them.", "values": {"net_doping_per_cm3": [1e+18, 1e+19, 1e+20, 1e+21], "seebeck_coefficient_microvolt_per_K": {"300 K": [718, 520, 323, 140], "600 K": [804, 606, 408, 215], "900 K": [851, 653, 455, 259]}, "seebeck_coefficient_with_scattering_by_density_of_states_microvolt_per_K": {"300 K": [656, 458, 262, 80], "600 K": [753, 555, 357, 166], "900 K": [811, 613, 415, 222]}, "seebeck_coefficient_by_axis_microvolt_per_K": {"a": {"300 K": [714, 516, 319, 131], "600 K": [787, 589, 391, 195], "900 K": [832, 633, 435, 238]}, "c": {"300 K": [731, 533, 337, 167], "600 K": [null, null, null, null], "900 K": [null, null, null, null]}}, "conductivity_over_relaxation_time_1e18_per_ohm_m_s": {"300 K": [0.0068, 0.068, 0.67, 5.5], "600 K": [0.0039, 0.039, 0.39, 3.5], "900 K": [0.0029, 0.029, 0.28, 2.7]}, "conductivity_over_relaxation_time_by_axis_1e18_per_ohm_m_s": {"a": {"300 K": [0.0079, 0.079, 0.77, 6.3], "600 K": [0.0042, 0.042, 0.41, 3.6], "900 K": [0.0028, 0.028, 0.28, 2.5]}, "c": {"300 K": [0.0047, 0.046, 0.45, 3.8], "600 K": [null, null, null, null], "900 K": [null, null, null, null]}}, "fermi_level_below_the_valence_band_top_eV": {"300 K": [-0.16, -0.1, -0.04, 0.04], "600 K": [-0.38, -0.26, -0.14, -0.02], "900 K": [-0.63, -0.45, -0.27, -0.08]}, "conductivity_mass_in_electron_masses": {"300 K": [4.1, 4.1, 4.2, 5.2], "600 K": [7.1, 7.1, 7.2, 8.0], "900 K": [9.9, 9.9, 9.9, 11]}, "seebeck_mass_in_electron_masses": {"300 K": [5.7, 5.7, 5.7, 5.5], "600 K": [5.5, 5.5, 5.5, 5.5], "900 K": [5.3, 5.3, 5.3, 5.2]}, "highest_power_factor_over_relaxation_time_1e10_W_per_m_K2_s": {"300 K": 11, "600 K": 16, "900 K": 18}, "doping_at_that_power_factor_per_cm3": {"300 K": 6e+20, "600 K": 1e+21, "900 K": 1e+21}, "seebeck_coefficient_at_that_power_factor_microvolt_per_K": {"300 K": 177, "600 K": 215, "900 K": 259}, "gap_of_these_bands_eV": 4.16}, "structure": {"cell": {"a": 5.348, "c": 10.247}, "sites": [["La", "2b", 0, 0, 0], ["Sc", "2c", "1/3", "2/3", 0.25], ["Te", "2d", "2/3", "1/3", 0.25], ["O", "12i", 0.0249, 0.3809, 0.6437]], "relaxed_in": "r²SCAN", "starting_structure": "a calculated one from the Alexandria database"}, "ground_state": {"method": "r²SCAN", "program": "dft", "energy_above_hull_meV_per_atom": 7, "magnetic_order": "none"}, "notes_on_the_results": {"notes": ["The bands have a gap of 4.16 eV, against a gap of 4.15 eV without spin–orbit coupling. r²SCAN puts empty f bands too low and filled ones too high, so these results would be unreliable if the narrow f bands of La lay near a band edge, which this calculation doesn't tell.", "Within 0.3 eV of their top, the valence bands have maxima at M (3 valleys), at Γ (one valley, 0.15 eV lower), at a point near k = (0.67, −0.33, 0.44) (2 valleys, 0.17 eV lower) and at Γ (one valley, 0.18 eV lower). Here k is in the reciprocal axes of the conventional cell. Valleys with a barrier of under 15 meV between them count as one. Where two bands cross, the interpolation can make the crossing look like a valley.", "The sums count the calculated bands' states within 1.2 eV of the band edges, with BoltzTraP2's limit on the Fermi function's argument (fd._FD_XMAX) set to 60. For the second set, our script finds the mean squared velocity at each energy in bins of 0.005 meV, on up to eight randomly shifted k-meshes.", "BoltzTraP2 interpolated the bands from 159 k-points that symmetry leaves distinct, and misses further points near the edges by about 2 meV. The crystal's lattice planes lie up to 10.2 Å apart, so each k-point near a band edge was put on a line of 16 across the zone, at right angles to those planes. As a check, the sums were repeated with lines of half as many, and with a Fourier series that is smoother from one line to the next, each time with other random shifts. That changes the given tables of Seebeck coefficients and conductivities by 5% or less, with a coefficient's size taken as at least 86 μV/K and at most 500. Any that it changes by over 5%, or doesn't give, is null, as is an axis's coefficient wherever its conductivity is. So is any mass or power factor that rests on one, or itself changes by over 10%, or whose best doping isn't settled.", "The highest power factor is sought among the dopings of 10¹⁷ to 10²¹ per cm³ that give the coefficient the carriers' own sign, and leave the Fermi level within 0.5 eV of the gap. At 600 and 900 K it is still rising at one of those limits."]}, "run_times": {"this_property": ["r²SCAN+SOC single point with band energies, 2 runs (18 atoms, 48 k-points): 20 s (bands at 28 k-points) and 28 s (bands at 49 k-points) on 16 vCPUs.", "r²SCAN+SOC single point with band energies (18 atoms, 48 k-points, bands at 120 k-points): 1.9 min on 16 vCPUs (Intel Xeon).", "BoltzTraP2, band interpolation and Boltzmann transport, 3 runs (18 atoms, 16 bands): from 13 s to 16 s (both of those: 159 irreducible k-points) on 4 vCPUs (AMD EPYC), summing to 42 s.", "BoltzTraP2, band interpolation and search for valleys (18 atoms, 16 bands, 45 irreducible k-points): 2 s on 4 vCPUs (AMD EPYC).", "Together these used 45 vCPU-minutes."]}}